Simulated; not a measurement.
{"formula": "Cu2HgGeSe2S2", "space_group": "Fmm2", "property": "band gap under pressure", "method": {"name": "r²SCAN, from cells of slightly less and more volume with the shape and atoms relaxed, at 0 K", "program": "dft", "known_error": "In our tests of r²SCAN on nine mostly stiff crystals without moments, the gap's dE/d ln V was on average 1.0 eV from the measured one and its dE/dP 7 meV per GPa, though a soft crystal's error per GPa can be many times that."}, "notes": ["The slopes leave out spin–orbit coupling, which can change them.", "The remaining notes are on the crystal's structure and ground state.", "r²SCAN puts Cu's and Ag's filled d levels too high, so such a compound's gap is typically 0.6 to 1.1 eV too narrow, and can close."], "values": {"gap_slope_with_pressure_meV_per_GPa": 25.2, "gap_slope_with_log_volume_eV": -1.73, "least_direct_gap_slope_with_log_volume_eV": -1.87, "hydrostatic_bulk_modulus_GPa": 68.8}, "structure": {"cell": {"a": 7.966, "b": 8.006, "c": 10.794}, "sites": [["Cu", "8b", 0.25, 0.25, 0], ["Hg", "4a", 0, 0, 0.2334], ["Ge", "4a", 0, 0, 0.7306], ["Se", "8c", 0, 0.2288, 0.8725], ["S", "8d", 0.2246, 0, 0.6008]], "relaxed_in": "r²SCAN", "starting_structure": "a calculated one from the Open Quantum Materials Database"}, "ground_state": {"method": "r²SCAN", "program": "dft", "energy_above_hull_meV_per_atom": 23, "band_gap_eV": 0.22, "band_gap_with_spin_orbit_eV": 0.19, "magnetic_order": "none"}, "notes_on_the_results": {"notes": ["With 1% less and more volume (steps of 0.01 in ln V), and the shape and atoms relaxed, the pressure changes by +0.70 and −0.67 GPa, which is a bulk modulus of 68.8 GPa. Each 1% of volume changes a by 0.35%, b by 0.28% and c by 0.37%.", "The r²SCAN gap changes by +17 meV when squeezed and by −17 meV when stretched, so dE/d ln V is −1.73 eV and dE/dP is 25.2 meV per GPa.", "The least direct gap changes by +19 meV when squeezed and by −19 meV when stretched, so its dE/d ln V is −1.87 eV and its dE/dP is 27.1 meV per GPa."]}, "run_times": {"this_property": ["r²SCAN relaxation in a fixed cell, 6 runs (8 atoms, 245 k-points): from 9 s (1 step) to 28 s (5 steps) on 16 vCPUs (AMD EPYC), summing to 1.8 min.", "r²SCAN single point with band energies, 3 runs (8 atoms, 128 k-points, bands at 137 k-points): 37 s each on 4 vCPUs (AMD EPYC), summing to 1.9 min.", "Together these used 35 vCPU-minutes."]}}